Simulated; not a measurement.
{"material": "Pt₂Ga₃ on CdS(000-1)", "family": "metallic compounds on III–V and II–VI semiconductors", "design": {"semiconductor": "CdS", "face": "(000-1)", "contact": "Pt2Ga3"}, "name": "Pt₂Ga₃ on CdS(000-1)", "semiconductor": "CdS", "semiconductor_face": "(000-1)", "contact": "Pt2Ga3", "contact_structure": "relaxed from COD 7221119", "contact_space_group": "P-3m1", "spin": "none, so any magnetic order is left out", "terminating_element": null, "segregated_element": null, "method": "Periodic cells of alternating semiconductor and contact, each with two interfaces and its own orientation of the contact, which takes the strain. The learned potential PET-MAD chose each cell's endings and arrangement. Our DFT code then relaxed all but the semiconductor's middle in r²SCAN (PAW, 480 eV). A barrier joins r²SCAN's Fermi level to the bulk's HSE06 band edges through the electrostatic potential in that middle, with spin–orbit coupling in the valence edge. It is the named face's, and the interface energy is the mean of that face's and the opposite one's. The interface energy is against the bulk semiconductor and the strained contact, whose strain energy is the learned potential's, at the chemical potentials given, which are in the middle of any range that is left free, and against the pure element for any added atoms. That with no reservoir has each cell at the potentials that favour it least, of those that the two crystals allow. A relaxation has settled once its forces are under 0.12 eV/Å and the next step promises under 0.03 eV, or once they are under 0.35 eV/Å and two steps have gained under 0.03 eV.", "check_against_measurements": {"summary": "This method failed its comparison with measurements on such contacts. Against 47 published barriers of cleanly laid contacts on III–V crystals, nearly all pure metals and two on an antimony-covered face, it was 0.30 eV off (root mean square), and 0.19 eV too low on average. The difference between two contacts on one crystal was 0.22 eV off, which is worse than the 0.17 eV of predicting none, though the difference between two semiconductors under one metal did beat that. These compounds, the ordered alloys and interface energies are unchecked. So these values are this method's, and aren't known to be a real contact's.", "properties": {}}, "notes": ["with one cell, the barrier is that of the arrangement found, and another search could give a different one", "on this polar face the barrier is rough, as the potential's slope in the semiconductor's middle is followed in a straight line to the face", "every interface is clean and at 0 K; the search lets the outer 3 to 4 Å of each crystal mix, which for a reactive metal can take up most or all of the contact, as that may be only 11 Å thick", "the search is short and can miss the lowest arrangement, and the barriers have no image lowering or band bending", "the k-mesh is shifted to leave out the zone's centre, so states at a band's very edge aren't sampled; a negative barrier means that the Fermi level lies in the band, and its size is rough", "VASP supplied the band edges' small steps from the k-mesh to the true extrema, and the spin–orbit shift", "the search could add or remove outer atoms, so the element that meets the contact needn't be the one that usually ends this face", "the comparison with measurements above has no II–VI crystal; in a separate one, electron barriers on ZnS, ZnTe and CdTe were nearly 0.4 eV too low"], "caution": "Some of these results are doubtful; see the notes after them.", "electron_barrier_eV": -0.14, "hole_barrier_eV": 2.3, "hse06_band_gap_eV": 2.16, "interface_energy_J_per_m2": 0.59, "interface_energy_with_no_reservoir_J_per_m2": 0.87, "values_are": "means over the cells", "cells_without_a_result": 0, "barrier_standard_error_eV": 0.14, "barrier_standard_error_is": "from the 0.14 eV by which such a contact's cells usually scatter", "chemical_potentials_against_the_elements_eV": {"Cd": -0.81, "S": -0.81, "Pt": -0.8, "Ga": -0.54}, "cells": [{"contact_face": "(0001)", "contact_strains_percent": [-1.8, -1.8], "area_angstrom2": 45.2, "formula": "Cd24Ga30Pt18S24", "electron_barrier_eV": -0.14, "hole_barrier_eV": 2.3, "interface_energy_J_per_m2": 0.59, "rough_electron_barrier_at_the_opposite_face_eV": 1.15, "k_mesh": [4, 4, 1], "largest_force_eV_per_angstrom": 0.116, "relaxation_settled": true, "thickest_mixed_layer_angstrom": 0.0, "contact_atoms": 48, "contact_atoms_over_3.6_angstrom_from_the_semiconductors": 39, "structure_from_the_learned_potential": {"lattice_angstrom": [[6.256, 3.612, 0.0], [-6.256, 3.612, 0.0], [-0.025, 2.402, 45.006]], "species": ["Ga", "Ga", "Ga", "Pt", "Pt", "Pt", "Ga", "Ga", "Ga", "Cd", "Cd", "Cd", "S", "S", "S", "Cd", "Cd", "Cd", "S", "S", "S", "Cd", "Cd", "Cd", "S", "S", "S", "Cd", "Cd", "Cd", "S", "S", "S", "Cd", "Cd", "Cd", "S", "S", "S", "Cd", "Cd", "Cd", "S", "S", "S", "Cd", "Cd", "Cd", "S", "S", "S", "Cd", "Cd", "Cd", "S", "S", "S", "Ga", "Ga", "Ga", "Pt", "Pt", "Pt", "Ga", "Ga", "Ga", "Ga", "Ga", "Ga", "Pt", "Pt", "Pt", "Ga", "Ga", "Ga", "Pt", "Pt", "Pt", "Ga", "Ga", "Ga", "Ga", "Ga", "Ga", "Pt", "Pt", "Pt", "Ga", "Ga", "Ga", "Pt", "Pt", "Pt", "Ga", "Ga", "Ga"], "cartesian_positions_angstrom": [[0.016, 7.223, -16.197], [-2.069, 3.611, -16.197], [2.101, 3.611, -16.197], [4.185, 4.814, -15.183], [0.014, 4.814, -15.183], [-4.156, 4.814, -15.183], [0.014, 2.407, -14.561], [2.1, 6.018, -14.561], [-2.071, 6.018, -14.561], [-4.165, 4.822, -12.346], [0.005, 4.822, -12.346], [4.176, 4.822, -12.346], [2.09, 3.617, -11.423], [-2.08, 3.617, -11.423], [-6.251, 3.617, -11.423], [2.088, 3.616, -8.876], [-6.253, 3.616, -8.877], [-2.082, 3.616, -8.877], [-2.083, 1.209, -8.047], [-4.168, 4.82, -8.047], [0.002, 4.82, -8.047], [-4.17, 4.816, -5.5], [-2.085, 1.204, -5.5], [0.0, 4.816, -5.5], [-2.085, 3.612, -4.666], [0.0, 0.0, -4.666], [2.085, 3.612, -4.666], [-2.085, 3.612, -2.112], [0.0, 0.0, -2.112], [2.085, 3.612, -2.112], [-4.17, 4.816, -1.277], [-2.085, 1.204, -1.277], [0.0, 4.816, -1.277], [-4.17, 4.816, 1.277], [-2.085, 1.204, 1.277], [0.0, 4.816, 1.277], [-2.085, 3.612, 2.112], [0.0, 0.0, 2.112], [2.085, 3.612, 2.112], [-2.085, 3.612, 4.666], [0.0, 0.0, 4.666], [2.085, 3.612, 4.666], [-4.17, 4.816, 5.5], [-2.085, 1.204, 5.5], [0.0, 4.816, 5.5], [4.164, 4.809, 8.034], [-0.006, 4.809, 8.034], [-4.177, 4.809, 8.034], [-0.006, 7.218, 8.879], [-2.091, 3.606, 8.879], [2.079, 3.605, 8.879], [-0.012, 7.212, 11.411], [-2.097, 3.6, 11.411], [2.073, 3.601, 11.411], [4.159, 4.805, 12.254], [-0.011, 4.805, 12.254], [-4.182, 4.805, 12.254], [-4.177, 4.813, 14.645], [-0.007, 4.813, 14.645], [4.163, 4.813, 14.645], [4.161, 2.405, 15.545], [2.076, 6.017, 15.545], [-0.009, 2.405, 15.545], [6.247, 3.61, 16.401], [-2.094, 3.61, 16.401], [2.077, 3.61, 16.401], [4.158, 2.405, 18.034], [-0.012, 2.405, 18.034], [2.073, 6.016, 18.034], [2.07, 3.607, 19.008], [-2.1, 3.607, 19.008], [6.24, 3.607, 19.008], [4.156, 4.81, 19.939], [-0.015, 4.81, 19.939], [-4.185, 4.81, 19.939], [4.157, 2.403, 20.876], [-0.013, 2.403, 20.876], [2.072, 6.014, 20.876], [2.073, 3.608, 21.897], [-2.098, 3.608, 21.897], [6.243, 3.608, 21.897], [4.161, 2.404, 23.393], [-0.01, 2.404, 23.393], [2.076, 6.016, 23.393], [2.073, 3.606, 24.414], [-2.097, 3.606, 24.414], [6.244, 3.606, 24.414], [4.158, 4.81, 25.366], [-0.012, 4.81, 25.366], [-4.182, 4.81, 25.366], [4.16, 2.403, 26.248], [-0.011, 2.403, 26.248], [2.074, 6.015, 26.248], [2.074, 3.608, 27.281], [-2.096, 3.608, 27.281], [6.245, 3.608, 27.281]]}, "structure_relaxed_in_r2scan": {"lattice_angstrom": [[6.256, 3.612, 0.0], [-6.256, 3.612, 0.0], [-0.022, 2.372, 45.073]], "species": ["Ga", "Ga", "Ga", "Pt", "Pt", "Pt", "Ga", "Ga", "Ga", "Cd", "Cd", "Cd", "S", "S", "S", "Cd", "Cd", "Cd", "S", "S", "S", "Cd", "Cd", "Cd", "S", "S", "S", "Cd", "Cd", "Cd", "S", "S", "S", "Cd", "Cd", "Cd", "S", "S", "S", "Cd", "Cd", "Cd", "S", "S", "S", "Cd", "Cd", "Cd", "S", "S", "S", "Cd", "Cd", "Cd", "S", "S", "S", "Ga", "Ga", "Ga", "Pt", "Pt", "Pt", "Ga", "Ga", "Ga", "Ga", "Ga", "Ga", "Pt", "Pt", "Pt", "Ga", "Ga", "Ga", "Pt", "Pt", "Pt", "Ga", "Ga", "Ga", "Ga", "Ga", "Ga", "Pt", "Pt", "Pt", "Ga", "Ga", "Ga", "Pt", "Pt", "Pt", "Ga", "Ga", "Ga"], "cartesian_positions_angstrom": [[0.01, 7.208, -16.217], [-2.075, 3.596, -16.217], [2.095, 3.596, -16.217], [4.18, 4.803, -15.224], [0.01, 4.803, -15.224], [-4.16, 4.803, -15.224], [0.01, 2.419, -14.512], [2.095, 6.03, -14.512], [-2.075, 6.03, -14.512], [-4.163, 4.818, -12.379], [0.007, 4.818, -12.379], [4.178, 4.818, -12.379], [2.092, 3.616, -11.419], [-2.078, 3.616, -11.419], [-6.249, 3.616, -11.419], [2.089, 3.616, -8.883], [-6.252, 3.616, -8.883], [-2.082, 3.616, -8.883], [-2.082, 1.208, -8.039], [-4.167, 4.82, -8.039], [0.004, 4.82, -8.039], [-4.17, 4.816, -5.5], [-2.085, 1.204, -5.5], [0.0, 4.816, -5.5], [-2.085, 3.612, -4.666], [0.0, 0.0, -4.666], [2.085, 3.612, -4.666], [-2.085, 3.612, -2.112], [0.0, 0.0, -2.112], [2.085, 3.612, -2.112], [-4.17, 4.816, -1.277], [-2.085, 1.204, -1.277], [0.0, 4.816, -1.277], [-4.17, 4.816, 1.277], [-2.085, 1.204, 1.277], [0.0, 4.816, 1.277], [-2.085, 3.612, 2.112], [0.0, 0.0, 2.112], [2.085, 3.612, 2.112], [-2.085, 3.612, 4.666], [0.0, 0.0, 4.666], [2.085, 3.612, 4.666], [-4.17, 4.816, 5.5], [-2.085, 1.204, 5.5], [0.0, 4.816, 5.5], [4.166, 4.826, 8.041], [-0.004, 4.826, 8.041], [-4.175, 4.826, 8.041], [-0.004, 7.234, 8.893], [-2.09, 3.623, 8.893], [2.081, 3.623, 8.893], [-0.007, 7.269, 11.438], [-2.092, 3.658, 11.438], [2.078, 3.658, 11.438], [4.163, 4.862, 12.294], [-0.007, 4.862, 12.294], [-4.178, 4.862, 12.294], [-4.18, 4.767, 14.689], [-0.01, 4.767, 14.689], [4.161, 4.767, 14.689], [4.161, 2.381, 15.558], [2.076, 5.992, 15.558], [-0.009, 2.381, 15.558], [6.246, 3.599, 16.347], [-2.095, 3.599, 16.347], [2.076, 3.599, 16.347], [4.159, 2.365, 18.038], [-0.012, 2.365, 18.038], [2.074, 5.977, 18.038], [2.073, 3.559, 18.935], [-2.097, 3.559, 18.935], [6.244, 3.559, 18.935], [4.159, 4.795, 19.947], [-0.012, 4.795, 19.947], [-4.182, 4.795, 19.947], [4.159, 2.411, 20.862], [-0.012, 2.411, 20.862], [2.074, 6.023, 20.863], [2.074, 3.626, 21.866], [-2.097, 3.626, 21.866], [6.244, 3.626, 21.866], [4.159, 2.394, 23.4], [-0.011, 2.394, 23.4], [2.074, 6.006, 23.4], [2.074, 3.602, 24.373], [-2.097, 3.602, 24.373], [6.244, 3.602, 24.373], [4.159, 4.81, 25.348], [-0.012, 4.81, 25.348], [-4.182, 4.81, 25.348], [4.159, 2.413, 26.274], [-0.012, 2.413, 26.274], [2.074, 6.024, 26.274], [2.074, 3.606, 27.31], [-2.097, 3.606, 27.31], [6.244, 3.606, 27.31]]}}], "notes_on_the_results": {"notes": ["at electron barriers under 0.18 eV the Fermi level is inside r²SCAN's own conduction band, whose electrons may hold the barrier up", "the search could add or remove atoms at the chemical potentials given, as if from a reservoir, and the interface energy includes what that gained; had the two crystals been their only source, with pure elements left over, the same cells would give 0.87 J/m², or less if those elements reacted in turn", "the calculated gap is 0.2 to 0.4 eV narrower than the measured one"]}, "run_times": ["structure search with the learned potential PET-MAD (96 atoms): 942 s on 16 vCPUs (AMD EPYC).", "r²SCAN relaxation in our DFT code (96 atoms): 77 s on 16 vCPUs (AMD EPYC).", "r²SCAN single point in our DFT code (96 atoms): 527 s on 16 vCPUs (Intel Xeon)."]}